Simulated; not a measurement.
{"formula": "MgMn3TiO8", "space_group": "P1", "property": "relaxed structure and formation energy", "method": {"name": "r²SCAN+U (U = 1.7 eV on Mn and 1.4 eV on Ti)", "program": "dft", "known_error": "On oxides and halides with a U in our tests, it missed measured formation enthalpies by 0.03 eV per atom and volumes by 1% on average. Its competing phases and elements may have used any of our builds. Put on one zero, their energies agreed within 0.13 meV per atom in nine of ten, but about one magnetic run in fifty ended in another state."}, "notes": ["DFT took every step of the relaxation. No distortion of lower symmetry was looked for, except any that an order of spins or orbitals brings, so the crystal may be unstable against one.", "The hull is built from a list of measured and predicted phases of these elements, in the same method. Most of those were relaxed by a learned potential and then loosely by DFT, which in a few left the potential's cell as it was.", "The energies of the metals with a U, and of O₂, F₂ and Cl₂, each have a shift that is fitted to measured formation enthalpies.", "A label such as Mn1 counts that element's sites, in the structure's order.", "The formation energy is relative to hcp Mg, Mn's fitted energy, Ti's fitted energy and O₂'s fitted energy.", "The relaxed crystal is itself among the listed phases, one from the Materials Project.", "Its gap is called direct or indirect in the zone of the magnetic cell, which is twice as large as the crystal's primitive cell and folds its bands.", "In our tests on oxides, the gap in r²SCAN with a U missed measured ones by 0.5 eV on average, and was about as often too wide as too narrow.", "r²SCAN+U can choose the wrong magnetic order, or give one to a crystal that really has none."], "caution": "Some of these results are doubtful; see the notes after them.", "values": {"formation_energy_eV_per_atom": -2.363, "energy_above_hull_meV_per_atom": 94, "band_gap_eV": 1.05, "gap_is_direct": false, "least_direct_gap_eV": 1.22, "density_g_per_cm3": 4.12, "volume_Å3_per_atom": 11.31, "magnetic_order": "antiferromagnetic", "kind_of_order_is_decided_in_this_method": false, "net_moment_μB_per_formula_unit": 0.0, "dimensions_of_bonding": 3, "is_polar": true, "nearest_neighbours_Å": {"Mn–O": 1.84, "Ti–O": 1.84, "Mg–O": 1.94}, "neighbours": {"Mg": "4 O (1 at 1.94, 1 at 1.98 and 2 at 2.02 Å) [MgO₄ tetrahedron, angles 105 to 114°]", "Mn1 and Mn3": "6 O at 1.88 to 2.22 Å [MnO₆ octahedron, uneven bonds, angles 77 to 102°]", "Mn2": "6 O at 1.84 to 2.01 Å [MnO₆ octahedron, angles 83 to 98°]", "Ti": "6 O at 1.84 to 2.04 Å [TiO₆ octahedron, uneven bonds, angles 80 to 102°]", "O1": "3 Mn (1 at 1.84, 1 at 1.88 and 1 at 2.16 Å, the nearest two 98° apart)", "O2 and O5": "2 Mn at 1.87 to 2.01 Å and 1 Ti at 1.93 to 2.00 Å", "O3 and O7": "2 Mn at 1.99 to 2.02 Å, 1 Mg at 2.02 Å and 1 Ti at 2.02 to 2.04 Å", "O4": "1 Ti at 1.84 Å and 2 Mn at 1.88 and 2.22 Å", "O6": "2 Mn at 1.89 and 2.20 Å, 1 Mg at 1.94 Å and 1 Ti at 2.03 Å", "O8": "3 Mn (1 at 1.93, 1 at 1.96 and 1 at 2.20 Å) and 1 Mg at 1.98 Å"}, "shortest_distances_of_other_pairs_Å": {"Mn–Mn": 2.81, "Mn–Ti": 2.84, "Mg–Mn": 3.33, "Mg–Ti": 3.46}, "lowest_mixture_of_other_formulas": [{"formula": "Mn2O3", "space_group": "Pbca", "share_of_atoms": 0.385, "formation_energy_eV_per_atom": -2.018, "structure_is_from": "the Materials Project"}, {"formula": "Mg2Mn3O8", "space_group": "R-3m", "share_of_atoms": 0.333, "formation_energy_eV_per_atom": -2.27, "structure_is_by_analogy": true}, {"formula": "MgTi2O5", "space_group": "Cmcm", "share_of_atoms": 0.205, "formation_energy_eV_per_atom": -3.271, "structure_is_from": "the Materials Project"}, {"formula": "TiO2", "space_group": "I4_1/amd", "share_of_atoms": 0.077, "formation_energy_eV_per_atom": -3.301, "structure_is_from": "the Materials Project"}], "energy_above_that_mixture_meV_per_atom": 94}, "structure": {"cell": {"a": 5.758, "b": 5.851, "c": 5.871, "alpha": 118.32, "beta": 117.52, "gamma": 91.08}, "sites": [["Mg", "1a", 0, 0, 0], ["Mn", "1a", 0.1272, 0.3757, 0.7494], ["Mn", "1a", 0.6166, 0.3754, 0.7515], ["Mn", "1a", 0.6226, 0.8773, 0.2435], ["Ti", "1a", 0.625, 0.3986, 0.2566], ["O", "1a", 0.3826, 0.5861, 0.7538], ["O", "1a", 0.3992, 0.1807, 0.7976], ["O", "1a", 0.4117, 0.1517, 0.2959], ["O", "1a", 0.4161, 0.6332, 0.2538], ["O", "1a", 0.8235, 0.5971, 0.1832], ["O", "1a", 0.8411, 0.1279, 0.2484], ["O", "1a", 0.8594, 0.5894, 0.7159], ["O", "1a", 0.8688, 0.1557, 0.744]], "relaxed_in": "r²SCAN+U (U = 1.7 eV on Mn and 1.4 eV on Ti)", "before_relaxation": {"source": "a calculated one from the Materials Project", "space_group": "P1", "cell": {"a": 5.889, "b": 5.936, "c": 5.956, "alpha": 118.32, "beta": 117.97, "gamma": 90.86}, "sites": [["Mg", "1a", 0, 0, 0], ["Mn", "1a", 0.126, 0.3712, 0.7444], ["Mn", "1a", 0.6179, 0.372, 0.7488], ["Mn", "1a", 0.6211, 0.8754, 0.2382], ["Ti", "1a", 0.6254, 0.4002, 0.2571], ["O", "1a", 0.3828, 0.5851, 0.7529], ["O", "1a", 0.3983, 0.1779, 0.7958], ["O", "1a", 0.4111, 0.15, 0.29], ["O", "1a", 0.4193, 0.6312, 0.2547], ["O", "1a", 0.8238, 0.5933, 0.1852], ["O", "1a", 0.8393, 0.1257, 0.244], ["O", "1a", 0.8617, 0.5882, 0.7158], ["O", "1a", 0.8683, 0.1504, 0.7387]]}}, "notes_on_the_results": {"notes": ["Through its 4 O, Mg shares corners with 9 Mn and 3 Ti. Through its 6 O, each Mn shares edges with 4 Mn and 2 Ti, and corners with 3 Mg. Through its 6 O, Ti shares edges with 6 Mn, and corners with 3 Mg.", "The TiO₂ in the mixture lies 8 meV per atom below its usual form, which is in space group P4_2/mnm (COD 9001681).", "Another structure of this formula, one from the Materials Project in space group Cm, lies 2 meV per atom below the crystal, which counts as a tie, and has nearly the same volume.", "The magnetic order is undecided, since the lowest states are too close to rank with confidence.", "The gap depends on the order: in r²SCAN+U and on the same k-points, another state, with a net moment of 3.0 μB per formula unit, has a gap that is 0.25 eV narrower.", "Occupations of the d shells' natural orbitals, out of 1 for each spin, with U = 1.7 eV on Mn and 1.4 eV on Ti: Mn1, majority 1.00, 0.99 × 2, 0.98, 0.46 and minority 0.26, 0.16, 0.09, 0.08, 0.06; Mn2, majority 0.99 × 3, 0.50, 0.48 and minority 0.33, 0.31, 0.15, 0.13, 0.11; Mn3, majority 0.99 × 3, 0.98, 0.47 and minority 0.25, 0.16, 0.09, 0.08, 0.05; Ti, majority 0.32, 0.29, 0.19, 0.17, 0.13 and minority 0.31, 0.29, 0.18, 0.17, 0.13.", "The electrons with a U may settle in several states, and this is the lowest that a search found in this cell."]}, "run_times": {"relaxation_and_ground_state": ["The learned potential PET-OMat, first guess at the structure, which DFT may not use (13 atoms): 16 s on 4 vCPUs (AMD EPYC).", "r²SCAN+U single point, 14 runs (13 atoms, spin-polarised): from 16 s (48 k-points, light settings) to 83 s (4×4×4 k-mesh) on 4 vCPUs (Intel Xeon), summing to 10 min.", "r²SCAN+U single point, 87 runs (spin-polarised): from 7 s (13 atoms, 5×5×5 k-mesh, light settings) to 62 s (26 atoms, 140 k-points) on 16 vCPUs, summing to 31 min.", "r²SCAN+U search for the lowest filling of the orbitals, 4 runs (spin-polarised, light settings): from 29 s to 63 s (both of those: 13 atoms, 3×3×3 k-mesh) on 4 vCPUs (Intel Xeon), summing to 3.4 min.", "r²SCAN+U relaxation, 7 runs (spin-polarised): from 22 s (13 atoms, 4×4×4 k-mesh, 8 steps) to 30 s (26 atoms, 32 k-points, 9 steps) on 16 vCPUs (AMD EPYC), summing to 3.1 min.", "r²SCAN+U single point with band energies, 3 runs (26 atoms, 140 k-points, spin-polarised): from 52 s (bands at 66 k-points) to 2.0 min (bands at 15 k-points) on 16 vCPUs, summing to 4.6 min.", "Together these used 11 vCPU-hours."]}}